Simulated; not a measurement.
{"formula": "BiMgTaO5", "space_group": "P2_1/c", "property": "spin–orbit splittings at the band edges", "method": {"name": "r²SCAN with spin–orbit coupling", "program": "dft", "known_error": "In our tests on 11 semiconductors with no atom heavier than tellurium, r²SCAN's split-off energies were typically 5% under the measured ones (in Carrier and Wei, arXiv:cond-mat/0403409), while its gaps are usually too narrow, and its spin splittings have had only one test against measurement (Sakano et al., arXiv:1205.3005)."}, "notes": ["The bands, and so the gap, were made self-consistent with spin–orbit coupling, with no atom moved.", "The crystal has an inversion, which with time reversal keeps every level twofold, so no band's spins are split.", "Coordinates of k are in the reciprocal axes of the conventional cell.", "The remaining notes are on the crystal's structure and ground state.", "With spin–orbit coupling a gap in r²SCAN is usually too narrow, so it needn't be nearer the real one than the gap without."], "caution": "The crystal's structure or ground state is in some doubt; see the notes after the results.", "values": {"r²SCAN_gap_without_the_coupling_eV": 4.1, "r²SCAN_gap_with_the_coupling_eV": 3.84, "valence_top_at": "near k = (0.25, 0.02, −0.35)", "conduction_bottom_at": "Γ", "valence_spin_splitting_meV": 0, "valence_spin_splitting_coefficient_α_eV_Å": 0, "conduction_spin_splitting_meV": 0, "conduction_spin_splitting_coefficient_α_eV_Å": 0}, "structure": {"cell": {"a": 5.346, "b": 11.877, "c": 8.242, "beta": 112.66}, "sites": [["Bi", "4e", 0.0598, 0.0937, 0.1671], ["Mg", "4e", 0.4507, 0.0783, 0.8301], ["Ta", "4e", 0.1843, 0.6427, 0.9691], ["O", "4e", 0.1704, 0.1762, 0.6514], ["O", "4e", 0.2208, 0.5632, 0.173], ["O", "4e", 0.2396, 0.0244, 0.9845], ["O", "4e", 0.3041, 0.5601, 0.8182], ["O", "4e", 0.3257, 0.7127, 0.5194]], "relaxed_in": "r²SCAN", "starting_structure": "a calculated one from the Materials Project"}, "ground_state": {"method": "r²SCAN", "program": "dft", "energy_above_hull_meV_per_atom": 90, "magnetic_order": "none"}, "notes_on_the_results": {"notes": ["Without the coupling, neither edge is a threefold level that lies clear of the other bands, so no split-off energy is given.", "The remaining notes are on the crystal's structure and ground state.", "Another structure of this formula, one from the Materials Project in space group Pbca, lies 50 meV per atom below the crystal.", "The ground state's band edges weren't searched for again with spin–orbit coupling, so its gap with that may be too wide.", "Without spin–orbit coupling, a wide gap in r²SCAN of an oxide of Bi is typically within about 10% of the measured edge of absorption."]}, "run_times": {"this_property": ["r²SCAN+SOC single point with band energies (32 atoms, 24 k-points, with a search for the band edges over many further k-points): 23 s on 16 vCPUs (AMD EPYC)."]}}